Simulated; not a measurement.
{"formula": "La2SnTe", "space_group": "R-3m", "property": "plasma frequency and Fermi velocity", "method": {"name": "r²SCAN+rVV10", "program": "The DFT code and BoltzTraP2 26.3.1", "known_error": "In our tests on 28 metals, its plasma frequencies missed the measured ones by 13% in the median and were mostly too high, most of all in the magnets Fe and FeSn, at 1.7 and 2.6 times the measured."}, "notes": ["BoltzTraP2 interpolated the bands from 2891 irreducible k-points. The sums over the Fermi surface are at 300 K, without spin–orbit coupling. The plasma frequency is Drude's, unscreened. All electrons are taken to have one mean free path λ, which isn't calculated. Correlations that make electrons heavier are left out."], "caution": "Some of these results are doubtful; see the notes after them.", "values": {"plasma_frequency_eV": 1.46, "rms_fermi_velocity_1e5_m_per_s": 4.27, "resistivity_times_mean_free_path_1e-16_ohm_m2": 102, "lowest_plasma_frequency_eV": 1.3, "highest_plasma_frequency_eV": 1.54, "resistivity_times_mean_free_path_along_best_axis_1e-16_ohm_m2": 92.6, "resistivity_times_mean_free_path_along_worst_axis_1e-16_ohm_m2": 130}, "structure": {"cell": {"a": 4.625, "c": 22.687}, "sites": [["La", "6c", 0, 0, 0.2538], ["Sn", "3a", 0, 0, 0], ["Te", "3b", 0, 0, 0.5]], "relaxed_in": "r²SCAN+rVV10", "starting_structure": "a calculated one from the Alexandria database"}, "ground_state": {"method": "r²SCAN+rVV10", "program": "dft", "energy_above_hull_meV_per_atom": 21, "magnetic_order": "none"}, "notes_on_the_results": {"notes": ["The plasma frequency is 1.54 eV in the ab plane and 1.30 along c, with a root mean square of 1.46. On their own k-mesh, these sums have 0.16 states per eV and atom at the Fermi level.", "The resistivity times λ is 92.6 × 10⁻¹⁶ Ω m² in the ab plane and 130 along c, with a harmonic mean of 102.", "In this method it has few carriers, whose number rests on a slight overlap of the bands, so these figures are only rough.", "The remaining notes are on the crystal's structure and ground state.", "Another structure of this formula, one from Alexandria in space group C2/c, lies 9 meV per atom below the crystal."]}, "run_times": {"this_property": ["r²SCAN+rVV10 single point with band energies, 2 runs (4 atoms, 392 k-points): 11 s (bands at 58 k-points) and 17 s (bands at 144 k-points) on 4 vCPUs (AMD EPYC).", "r²SCAN+rVV10 single point with band energies, 7 runs (4 atoms, 392 k-points): from 8 s (bands at 396 k-points) to 28 s (bands at 2,891 k-points) on 16 vCPUs (AMD EPYC), summing to 86 s.", "BoltzTraP2, band interpolation and Boltzmann transport, 5 runs (4 atoms, 4 bands): from 3 s (58 irreducible k-points) to 47 s (2,891 irreducible k-points) on 4 vCPUs, summing to 64 s.", "Together these used 29 vCPU-minutes."]}}